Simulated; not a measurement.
{"series": "A free film of rutile (P4₂/mnm) TiO2 with (101) faces, 6 layers of cations thick, in a 2×1 cell, at its crystal's own lattice, with n × (H2O taken up) on each face of the cell", "what_changes": "the number n", "about": "These values are gathered from the members' own records, and the series may have further members that aren't given here. A pair of members is compared in the methods that have both. The methods disagree on it if two put it in opposite orders, each by more than any stated margin, and it's otherwise too close to tell if one is within that margin. Signs are counted likewise. A percentage is null where the mean size is within the margin. Agreement between methods doesn't show that they're right.", "quantities": [{"quantity": "the mean surface energy of its two faces, against free H2O at 0 K, in J/m²", "methods_and_checks": ["Single points, in VASP unless another code is named, on r²SCAN+rVV10 structures that the learned potential PET-MAD searched, at 0 K with static nuclei. One-shot HSE06 is HSE06's energy and levels on r²SCAN+rVV10's orbitals, without self-consistency. r²SCAN+rVV10's adsorption energies of water, with no vibrations, against 10 heats measured on oxides' powders: 39% off on average (our mark is 25%), and 10 are too large in size; the changes between them are 59% off (mark 50%), and 26 of 33 go the right way. This missed our marks. r²SCAN+rVV10's adsorption energies of water and ammonia, with no vibrations, against 6 from thermal desorption off single faces of TiO2 and MgO: 24% off on average (our mark is 25%), and 5 are too large in size; the changes between them are 40% off (mark 50%), and 6 of 6 go the right way. This met our marks. r²SCAN+rVV10's surface energies with water, against 7 measured on powders: 62% off on average (our mark is 25%), and 0 are too large in size; the changes between them are 92% off (mark 50%), and 13 of 17 go the right way. This missed our marks. A search with twice the effort, from another seed, found a lower form, by over 0.02 J/m², in 3 of 34 films with an ending or moved ions that keep their phase. The largest gain was 0.09 J/m², or 8% of their mean surface energy. The records give the forms so found, but a film with no such start may have missed as much."], "members": [{"member": "n = 1", "r²SCAN+rVV10": 0.957, "r²SCAN": 0.775, "PBEsol": 0.677, "LDA": 0.792, "one-shot HSE06": 0.688}, {"member": "n = 3", "r²SCAN+rVV10": 0.04, "r²SCAN": -0.038, "PBEsol": -0.142, "LDA": -0.317, "one-shot HSE06": 0.001}, {"member": "n = 5", "note": "Some of its molecules are on no cation, and its levels depend on how those are turned, so they aren't compared.", "r²SCAN+rVV10": -0.561, "r²SCAN": -0.544, "PBEsol": -0.669, "LDA": -1.093, "one-shot HSE06": -0.381}, {"member": "n = 7", "note": "Some of its molecules are on no cation, and its levels depend on how those are turned, so they aren't compared.", "r²SCAN+rVV10": -0.979, "r²SCAN": -0.9, "PBEsol": -1.022, "LDA": -1.611, "one-shot HSE06": -0.666}], "agreement": {"margin": 0.02, "all methods": {"on_each_member's_sign": {"agree": 3, "disagree": 1}, "on_each_pair's_order": {"agree": 6, "disagree": 0}}, "r²SCAN against r²SCAN+rVV10": {"on_each_member's_sign": {"agree": 3, "disagree": 1}, "on_each_pair's_order": {"agree": 6, "disagree": 0}, "mean_difference": -0.041, "mean_absolute_difference_as_percent_of_the_mean_size": 14.0, "mean_absolute_difference_in_changes_between_members_as_percent_of_their_mean_size": 13.7}, "PBEsol against r²SCAN+rVV10": {"on_each_member's_sign": {"agree": 3, "disagree": 1}, "on_each_pair's_order": {"agree": 6, "disagree": 0}, "mean_difference": -0.153, "mean_absolute_difference_as_percent_of_the_mean_size": 24.2, "mean_absolute_difference_in_changes_between_members_as_percent_of_their_mean_size": 12.2}, "LDA against r²SCAN+rVV10": {"on_each_member's_sign": {"agree": 3, "disagree": 1}, "on_each_pair's_order": {"agree": 6, "disagree": 0}, "mean_difference": -0.421, "mean_absolute_difference_as_percent_of_the_mean_size": 66.5, "mean_absolute_difference_in_changes_between_members_as_percent_of_their_mean_size": 24.6}, "one-shot HSE06 against r²SCAN+rVV10": {"on_each_member's_sign": {"agree": 3, "disagree": 0, "too_close_to_tell": 1}, "on_each_pair's_order": {"agree": 6, "disagree": 0}, "mean_difference": 0.0462, "mean_absolute_difference_as_percent_of_the_mean_size": 31.6, "mean_absolute_difference_in_changes_between_members_as_percent_of_their_mean_size": 30.7}}}, {"quantity": "the film's energy over the compound's usual crystal, against free H2O at 0 K, in meV per cation", "methods_and_checks": ["Single points, in VASP unless another code is named, on r²SCAN+rVV10 structures that the learned potential PET-MAD searched, at 0 K with static nuclei. One-shot HSE06 is HSE06's energy and levels on r²SCAN+rVV10's orbitals, without self-consistency. r²SCAN+rVV10's adsorption energies of water, with no vibrations, against 10 heats measured on oxides' powders: 39% off on average (our mark is 25%), and 10 are too large in size; the changes between them are 59% off (mark 50%), and 26 of 33 go the right way. This missed our marks. r²SCAN+rVV10's adsorption energies of water and ammonia, with no vibrations, against 6 from thermal desorption off single faces of TiO2 and MgO: 24% off on average (our mark is 25%), and 5 are too large in size; the changes between them are 40% off (mark 50%), and 6 of 6 go the right way. This met our marks. r²SCAN+rVV10's surface energies with water, against 7 measured on powders: 62% off on average (our mark is 25%), and 0 are too large in size; the changes between them are 92% off (mark 50%), and 13 of 17 go the right way. This missed our marks. A search with twice the effort, from another seed, found a lower form, by over 0.02 J/m², in 3 of 34 films with an ending or moved ions that keep their phase. The largest gain was 0.09 J/m², or 8% of their mean surface energy. The records give the forms so found, but a film with no such start may have missed as much."], "members": [{"member": "n = 1", "r²SCAN+rVV10": 248.8, "r²SCAN": 201.4, "PBEsol": 175.9, "LDA": 205.9, "one-shot HSE06": 178.7}, {"member": "n = 3", "r²SCAN+rVV10": 10.5, "r²SCAN": -9.8, "PBEsol": -36.9, "LDA": -82.5, "one-shot HSE06": 0.4}, {"member": "n = 5", "note": "Some of its molecules are on no cation, and its levels depend on how those are turned, so they aren't compared.", "r²SCAN+rVV10": -145.8, "r²SCAN": -141.3, "PBEsol": -174.0, "LDA": -284.1, "one-shot HSE06": -99.0}, {"member": "n = 7", "note": "Some of its molecules are on no cation, and its levels depend on how those are turned, so they aren't compared.", "r²SCAN+rVV10": -254.6, "r²SCAN": -233.9, "PBEsol": -265.8, "LDA": -418.7, "one-shot HSE06": -173.1}], "agreement": {"margin": 3.0, "all methods": {"on_each_member's_sign": {"agree": 3, "disagree": 1}, "on_each_pair's_order": {"agree": 6, "disagree": 0}}, "r²SCAN against r²SCAN+rVV10": {"on_each_member's_sign": {"agree": 3, "disagree": 1}, "on_each_pair's_order": {"agree": 6, "disagree": 0}, "mean_difference": -10.6, "mean_absolute_difference_as_percent_of_the_mean_size": 14.1, "mean_absolute_difference_in_changes_between_members_as_percent_of_their_mean_size": 13.7}, "PBEsol against r²SCAN+rVV10": {"on_each_member's_sign": {"agree": 3, "disagree": 1}, "on_each_pair's_order": {"agree": 6, "disagree": 0}, "mean_difference": -39.9, "mean_absolute_difference_as_percent_of_the_mean_size": 24.2, "mean_absolute_difference_in_changes_between_members_as_percent_of_their_mean_size": 12.3}, "LDA against r²SCAN+rVV10": {"on_each_member's_sign": {"agree": 3, "disagree": 1}, "on_each_pair's_order": {"agree": 6, "disagree": 0}, "mean_difference": -110.0, "mean_absolute_difference_as_percent_of_the_mean_size": 66.4, "mean_absolute_difference_in_changes_between_members_as_percent_of_their_mean_size": 24.5}, "one-shot HSE06 against r²SCAN+rVV10": {"on_each_member's_sign": {"agree": 3, "disagree": 0, "too_close_to_tell": 1}, "on_each_pair's_order": {"agree": 6, "disagree": 0}, "mean_difference": 12.0, "mean_absolute_difference_as_percent_of_the_mean_size": 31.6, "mean_absolute_difference_in_changes_between_members_as_percent_of_their_mean_size": 30.7}}}, {"quantity": "the film's gap, in eV", "methods_and_checks": ["Single points, in VASP unless another code is named, on r²SCAN+rVV10 structures that the learned potential PET-MAD searched, at 0 K with static nuclei. One-shot HSE06 is HSE06's energy and levels on r²SCAN+rVV10's orbitals, without self-consistency. The crystals' ionisation energies in HSE06, one-shot or self-consistent, against 9 from photoemission on oxides and GaN: 7% off on average (our mark is 10%), and 3 are too large in size; the changes between them are 71% off (mark 50%), and 24 of 27 go the right way. This missed our marks. A search with twice the effort, from another seed, found a lower form, by over 0.02 J/m², in 3 of 34 films with an ending or moved ions that keep their phase. The largest gain was 0.09 J/m², or 8% of their mean surface energy. The records give the forms so found, but a film with no such start may have missed as much. With hydrogen on the faces, the levels depend on which of several nearly tied arrangements is lowest. In 33 of our first 94 watered films with several forms, those within 0.1 eV of each other differed by over 0.5 eV in the vacuum's step, and by up to 1.9 eV, or 30% of an ionisation energy. One-shot gaps are wider than self-consistent ones by 10% in TiO2, 32% in CeO2, and within 5% of them in our other compounds that had both."], "members": [{"member": "n = 1", "r²SCAN+rVV10": 2.45, "one-shot HSE06": 4.04}, {"member": "n = 3", "r²SCAN+rVV10": 2.44, "one-shot HSE06": 4.04}, {"member": "n = 5", "note": "Some of its molecules are on no cation, and its levels depend on how those are turned, so they aren't compared."}, {"member": "n = 7", "note": "Some of its molecules are on no cation, and its levels depend on how those are turned, so they aren't compared."}], "agreement": {"margin": 0.05, "one-shot HSE06 against r²SCAN+rVV10": {"on_each_member's_sign": {"agree": 2, "disagree": 0}, "on_each_pair's_order": {"agree": 0, "disagree": 0, "too_close_to_tell": 1}, "mean_difference": 1.59, "mean_absolute_difference_as_percent_of_the_mean_size": 65.2, "mean_absolute_difference_in_changes_between_members_as_percent_of_their_mean_size": null}}}, {"quantity": "the crystal's ionisation energy through the film's faces, as their mean, in eV", "methods_and_checks": ["Single points, in VASP unless another code is named, on r²SCAN+rVV10 structures that the learned potential PET-MAD searched, at 0 K with static nuclei. One-shot HSE06 is HSE06's energy and levels on r²SCAN+rVV10's orbitals, without self-consistency. The crystals' ionisation energies in HSE06, one-shot or self-consistent, against 9 from photoemission on oxides and GaN: 7% off on average (our mark is 10%), and 3 are too large in size; the changes between them are 71% off (mark 50%), and 24 of 27 go the right way. This missed our marks. A search with twice the effort, from another seed, found a lower form, by over 0.02 J/m², in 3 of 34 films with an ending or moved ions that keep their phase. The largest gain was 0.09 J/m², or 8% of their mean surface energy. The records give the forms so found, but a film with no such start may have missed as much. With hydrogen on the faces, the levels depend on which of several nearly tied arrangements is lowest. In 33 of our first 94 watered films with several forms, those within 0.1 eV of each other differed by over 0.5 eV in the vacuum's step, and by up to 1.9 eV, or 30% of an ionisation energy. One-shot gaps are wider than self-consistent ones by 10% in TiO2, 32% in CeO2, and within 5% of them in our other compounds that had both."], "members": [{"member": "n = 1", "r²SCAN+rVV10": 6.43, "one-shot HSE06": 7.11}, {"member": "n = 3", "r²SCAN+rVV10": 6.08, "one-shot HSE06": 6.77}, {"member": "n = 5", "note": "Some of its molecules are on no cation, and its levels depend on how those are turned, so they aren't compared."}, {"member": "n = 7", "note": "Some of its molecules are on no cation, and its levels depend on how those are turned, so they aren't compared."}], "agreement": {"margin": 0.05, "one-shot HSE06 against r²SCAN+rVV10": {"on_each_member's_sign": {"agree": 2, "disagree": 0}, "on_each_pair's_order": {"agree": 1, "disagree": 0}, "mean_difference": 0.685, "mean_absolute_difference_as_percent_of_the_mean_size": 11.0, "mean_absolute_difference_in_changes_between_members_as_percent_of_their_mean_size": 2.9}}}, {"quantity": "the energy of the change from the bare film, against free H2O at 0 K, in eV for each (H2O taken up)", "methods_and_checks": ["Single points, in VASP unless another code is named, on r²SCAN+rVV10 structures that the learned potential PET-MAD searched, at 0 K with static nuclei. One-shot HSE06 is HSE06's energy and levels on r²SCAN+rVV10's orbitals, without self-consistency. r²SCAN+rVV10's adsorption energies of water, with no vibrations, against 10 heats measured on oxides' powders: 39% off on average (our mark is 25%), and 10 are too large in size; the changes between them are 59% off (mark 50%), and 26 of 33 go the right way. This missed our marks. r²SCAN+rVV10's adsorption energies of water and ammonia, with no vibrations, against 6 from thermal desorption off single faces of TiO2 and MgO: 24% off on average (our mark is 25%), and 5 are too large in size; the changes between them are 40% off (mark 50%), and 6 of 6 go the right way. This met our marks. r²SCAN+rVV10's surface energies with water, against 7 measured on powders: 62% off on average (our mark is 25%), and 0 are too large in size; the changes between them are 92% off (mark 50%), and 13 of 17 go the right way. This missed our marks. A search with twice the effort, from another seed, found a lower form, by over 0.02 J/m², in 3 of 34 films with an ending or moved ions that keep their phase. The largest gain was 0.09 J/m², or 8% of their mean surface energy. The records give the forms so found, but a film with no such start may have missed as much."], "members": [{"member": "n = 1", "r²SCAN+rVV10": -1.576, "r²SCAN": -1.448, "PBEsol": -1.409, "LDA": -1.784, "one-shot HSE06": -1.299}, {"member": "n = 3", "r²SCAN+rVV10": -1.479, "r²SCAN": -1.327, "PBEsol": -1.321, "LDA": -1.748, "one-shot HSE06": -1.146}, {"member": "n = 5", "note": "Some of its molecules are on no cation, and its levels depend on how those are turned, so they aren't compared.", "r²SCAN+rVV10": -1.262, "r²SCAN": -1.112, "PBEsol": -1.122, "LDA": -1.533, "one-shot HSE06": -0.926}, {"member": "n = 7", "note": "Some of its molecules are on no cation, and its levels depend on how those are turned, so they aren't compared.", "r²SCAN+rVV10": -1.088, "r²SCAN": -0.953, "PBEsol": -0.958, "LDA": -1.326, "one-shot HSE06": -0.789}], "agreement": {"margin": 0.03, "all methods": {"on_each_member's_sign": {"agree": 4, "disagree": 0}, "on_each_pair's_order": {"agree": 6, "disagree": 0}}, "r²SCAN against r²SCAN+rVV10": {"on_each_member's_sign": {"agree": 4, "disagree": 0}, "on_each_pair's_order": {"agree": 6, "disagree": 0}, "mean_difference": 0.141, "mean_absolute_difference_as_percent_of_the_mean_size": 10.5, "mean_absolute_difference_in_changes_between_members_as_percent_of_their_mean_size": 5.2}, "PBEsol against r²SCAN+rVV10": {"on_each_member's_sign": {"agree": 4, "disagree": 0}, "on_each_pair's_order": {"agree": 6, "disagree": 0}, "mean_difference": 0.149, "mean_absolute_difference_as_percent_of_the_mean_size": 11.0, "mean_absolute_difference_in_changes_between_members_as_percent_of_their_mean_size": 7.7}, "LDA against r²SCAN+rVV10": {"on_each_member's_sign": {"agree": 4, "disagree": 0}, "on_each_pair's_order": {"agree": 6, "disagree": 0}, "mean_difference": -0.246, "mean_absolute_difference_as_percent_of_the_mean_size": 18.2, "mean_absolute_difference_in_changes_between_members_as_percent_of_their_mean_size": 13.1}, "one-shot HSE06 against r²SCAN+rVV10": {"on_each_member's_sign": {"agree": 4, "disagree": 0}, "on_each_pair's_order": {"agree": 6, "disagree": 0}, "mean_difference": 0.311, "mean_absolute_difference_as_percent_of_the_mean_size": 23.0, "mean_absolute_difference_in_changes_between_members_as_percent_of_their_mean_size": 12.6}}}, {"quantity": "the mean surface stress, in N/m", "methods_and_checks": ["Single points, in VASP unless another code is named, on r²SCAN+rVV10 structures that the learned potential PET-MAD searched, at 0 K with static nuclei. One-shot HSE06 is HSE06's energy and levels on r²SCAN+rVV10's orbitals, without self-consistency. It hasn't been checked against measurements. A search with twice the effort, from another seed, found a lower form, by over 0.02 J/m², in 3 of 34 films with an ending or moved ions that keep their phase. The largest gain was 0.09 J/m², or 8% of their mean surface energy. The records give the forms so found, but a film with no such start may have missed as much."], "members": [{"member": "n = 1", "r²SCAN+rVV10": 0.22}, {"member": "n = 3", "r²SCAN+rVV10": -0.42}, {"member": "n = 5", "note": "Some of its molecules are on no cation, and its levels depend on how those are turned, so they aren't compared.", "r²SCAN+rVV10": -0.76}, {"member": "n = 7", "note": "Some of its molecules are on no cation, and its levels depend on how those are turned, so they aren't compared.", "r²SCAN+rVV10": -0.55}]}]}